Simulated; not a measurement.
{"formula": "MgTi2O2(PO4)2", "space_group": "P2_1/c", "property": "point defect", "of": {"defect": "Er on Mg's site"}, "method": {"name": "r²SCAN supercell at one k-point, searched from several starting structures in PBEsol, corrected for its size, and set against HSE06's band edges, with the 4f electrons of Er held in the core, as many as Er³⁺ has", "program": "VASP 6.6.1, with our DFT code for the band edges and the permittivity, and pydefect 0.10.1 for the correction", "known_error": "This sort of defect wasn't checked systematically, but donors' levels deeper than 0.1 eV were 0.4 eV from measured ones on average, and anion vacancies' 0.6 eV; any level at which the 4f shell of Er gains or loses an electron is missing, and so is any charge that needs one; formation energies were 0.5 eV off for Schottky and Frenkel pairs, nearly all in halides, and a like calculation of neutral oxygen vacancies was 0.8 eV off."}, "notes": ["Charges from +1 to −1 were calculated, in a supercell of 90 atoms whose images lie 10.4 Å apart. There, at one mean-value k-point, away from Γ, VASP relaxed ten defect structures with PBEsol, and then, with r²SCAN, the best at each charge that the defect held. A relaxation stops, often at its first step in the second functional, once it is predicted to gain under 4 meV more in the first or 8 meV in the second, and that gain is counted. One that runs out of steps may have up to 50 meV left. The size correction (after Kumagai and Oba) uses a static permittivity of 8.9 to 14.2 by axis.", "Only the nearest neighbours are listed, so longer bonds may be left out. In such a compound of Ti, HSE06's gap may be too wide as well as too narrow, and the levels' depths err with it. The edges' error also passes into the formation energies of charged states, and of those with a shallow or localised carrier.", "The remaining notes are on the crystal's structure and ground state.", "In a wide-gap oxide of Ti, V, Nb, Ta, Mo or W, the gap in r²SCAN is typically 0 to 15% below the measured edge of absorption, by our tests."], "caution": "Some of these results are doubtful; see the notes after them.", "values": {"host_band_gap_eV": 5.07, "stable_charges": [1, 0], "further_charges_may_be_stable": true, "transition_levels": [{"charges": "+1/0", "above_valence_band_eV": 3.9, "below_conduction_band_eV": 1.16, "kind": "electron localised at the defect"}], "formation_energy_with_fermi_level_at_valence_band_top_eV": {"+1": -2.06, "0": 1.84}, "formation_energy_with_fermi_level_in_mid_gap_eV": 0.47, "growth_for_these_energies": {"favours_the_defect": "most", "chemical_potentials_from_elements_at_0_K_eV": {"Er": -6.41, "Mg": -3.53}, "in_equilibrium_with": ["elemental P", "solid TiO₂ from the Materials Project", "solid ErPO₄ from the Materials Project", "solid Ti₂O(PO₄)₂ (structure by analogy)"]}, "unpaired_electrons_outside_4f_shells": {"+1": 0, "0": 1}, "capture_of_a_carrier": {"charge_before": 0, "captures": "hole", "zero_phonon_line_eV": 3.9, "relaxation_energy_eV": 0.92, "mean_phonon_energy_meV": 100, "huang_rhys_factor": 9.2, "classical_barrier_to_nonradiative_capture_eV": 2.4, "emission_peak_if_radiative_eV": 2.98, "emission_width_at_300_K_eV": 0.73}}, "structure": {"cell": {"a": 7.36, "b": 7.404, "c": 7.323, "beta": 119.47}, "sites": [["Mg", "2a", 0, 0, 0], ["Ti", "4e", 0.2665, 0.2225, 0.793], ["P", "4e", 0.2444, 0.6216, 0.9947], ["O", "4e", 0.0593, 0.7481, 0.4134], ["O", "4e", 0.2139, 0.0034, 0.3136], ["O", "4e", 0.2313, 0.1607, 1.0015], ["O", "4e", 0.2592, 0.5083, 0.1768], ["O", "4e", 0.443, 0.7336, 0.0716]], "relaxed_in": "r²SCAN", "starting_structure": "a calculated one from the Materials Project"}, "ground_state": {"method": "r²SCAN", "program": "our DFT code", "energy_above_hull_meV_per_atom": 0, "magnetic_order": "none"}, "notes_on_the_results": {"notes": ["Aligned by the mean electrostatic potential, HSE06's valence-band top lies 0.77 eV below r²SCAN's, and its conduction-band bottom 0.62 eV above r²SCAN's, whose gap is 3.67 eV with the supercell's settings. Unless it is said below, a deep level stays put while those edges move, so its depth changes by that edge's shift.", "At the level (+1/0) the electron is localised on a single Ti (one with 6 O neighbours). Its energy is taken from the orbital that it fills, in the distorted cell with that orbital empty, since r²SCAN would spread it out, and moves with the conduction-band bottom from r²SCAN to HSE06. It isn't known whether the defect can turn negative, since no starting structure put a second electron into the first one's distortion.", "At a charge of +1, it has 6 O at 2.18 Å, where Mg had 6 O at 2.06 Å. At a charge of 0 the defect has the localised electron. 86% of its orbital is on one Ti. The Ti's 6 bonds to O, of 1.74 to 2.20 Å, lengthen by between 0.02 and 0.10 Å.", "At a charge of 0 the defect can capture a hole from the valence-band top, which frees 3.90 eV. The atoms then move, by 2.0 amu^½ Å in mass-weighted distance, and give 0.92 eV to phonons, so the emission peaks at 2.98 eV. Of that relaxation, 0.31 eV is the correction for the cell's size, mostly for the ions' polarisation beyond it. The motion and its forces are only those within the cell. By the forces that set off that motion, the phonons' mean energy is 100 meV, and so the Huang–Rhys factor is 9.2. That makes the band 0.72 eV wide at half its height in the cold, and 0.73 eV at 300 K. The two states' parabolas cross 2.4 eV up, which is the classical barrier to capture without light. Any error in HSE06's gap passes into these energies. Stiff modes rule the phonons' mean energy, so the Huang–Rhys factor is a lower bound. This isn't the light of a transition within Er's own d or f shells, which wasn't calculated. The hole is taken from its band's edge, though by this method it first traps itself in this crystal, by 0.94 eV, which would lower the zero-phonon line by as much. In our tests in GaN, this method's emission peaks were 0.15 to 0.9 eV too low.", "The 4f electrons of Er are held in the core, so any band edge, level or trapping that they would bring is left out. At a charge of −1 the extra electrons spread widely from each of the search's usual starting structures that settled in PBEsol, whose conduction band lies too low. So four distorted starting structures were relaxed again at a k-point where that band lies 0.08 eV higher. None gave a settled structure with those electrons localised in the gap. A DX centre isn't ruled out.", "By this method an electron also traps itself in the perfect crystal, by 0.78 eV, so no more than the rest of its depth binds it to the defect.", "O₂ is taken as no richer than at 1000 K and 1 bar, and all else is at 0 K. With the Fermi level less than 2.06 eV above the valence-band top its energy is below zero, so it would form until it had pushed the Fermi level back."]}, "run_times": {"this_property": ["Our DFT code, r²SCAN single point (30 atoms, 36 k-points): 15 s on 4 vCPUs (AMD EPYC).", "Our DFT code, HSE06 single point with band energies (30 atoms, 20 k-points, bands at 3 k-points): 1.8 min on 16 vCPUs (AMD EPYC).", "Our DFT code, r²SCAN single point with band energies (30 atoms, 64 k-points, bands at 4 k-points): 7 s on 16 vCPUs (AMD EPYC).", "Our DFT code, r²SCAN DFPT Γ-point phonons, permittivity and Born charges with their ground state (30 atoms, 36 k-points, further k-points of its own for the field's response): 82 s on 16 vCPUs (AMD EPYC).", "pydefect, finite-size charge corrections, 14 runs: 2 to 3 s each on 4 vCPUs (AMD EPYC), summing to 35 s.", "Its runs, timed or not, include those on the perfect crystal, and any on an element, but not those behind its hull of competing phases."]}}